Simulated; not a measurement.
{"formula": "SbSeCl9", "space_group": "P2_1/m", "property": "relaxed structure and formation energy", "method": {"name": "r²SCAN+rVV10", "program": "dft", "known_error": "On crystals of molecules or chains in our tests, it missed measured formation enthalpies by 0.07 eV per atom and volumes by 3% on average. Its competing phases and elements may have used any of our builds. Put on one zero, their energies agreed within 0.13 meV per atom in nine of ten, but about one magnetic run in fifty ended in another state."}, "notes": ["A learned potential took the relaxation's first steps, and DFT finished it. No distortion of lower symmetry was looked for, except any that an order of spins or orbitals brings, so the crystal may be unstable against one.", "The values with spin–orbit coupling rest on a further run, with no atom moved. All the others leave it out.", "The hull is built from a list of measured and predicted phases of these elements, in the same method. Most of those were relaxed by a learned potential and then loosely by DFT, which in a few left the potential's cell as it was.", "The cohesive energy is relative to free atoms, and not to free molecules.", "A label such as Sb1 counts that element's sites, in the structure's order.", "The formation energy is relative to rhombohedral Sb, trigonal Se and Cl₂ molecules.", "In a crystal of molecules, the gap in r²SCAN+rVV10 was typically 35 to 45% narrower than by G₀W₀ in our tests."], "values": {"formation_energy_eV_per_atom": -0.752, "energy_above_hull_meV_per_atom": 0, "cohesive_energy_eV_per_atom": 2.33, "band_gap_eV": 2.37, "gap_is_direct": true, "least_direct_gap_eV": 2.37, "density_g_per_cm3": 2.92, "volume_Å3_per_atom": 26.9, "magnetic_order": "none", "formation_energy_with_spin_orbit_eV_per_atom": -0.749, "band_gap_with_spin_orbit_eV": 2.37, "least_direct_gap_with_spin_orbit_eV": 2.37, "dimensions_of_bonding": 0, "is_polar": false, "nearest_neighbours_Å": {"Se–Cl": 2.16, "Sb–Cl": 2.34}, "neighbours": {"Sb1 and Sb2": "6 Cl at 2.34 to 2.45 Å [SbCl₆ octahedron, angles 86 to 94°]", "Se1 and Se2": "6 Cl (3 at 2.16 to 2.17 and 3 at 2.86 to 2.92 Å) [SeCl₃ trigonal pyramid]", "Cl1, Cl3, Cl8, Cl10 and Cl11": "1 Sb at 2.34 to 2.43 Å", "Cl2, Cl4, Cl9 and Cl12": "1 Se at 2.16 to 2.17 Å", "Cl5, Cl6 and Cl7": "1 Sb at 2.44 to 2.45 Å and 1 Se at 2.86 to 2.90 Å (Sb–Cl–Se 85 to 86°)"}, "lowest_mixture_of_other_formulas": [{"formula": "SbCl5", "space_group": "P2_1/c", "share_of_atoms": 0.545, "formation_energy_eV_per_atom": -0.907, "structure_is_from": "the Materials Project"}, {"formula": "SeCl4", "space_group": "C2/c", "share_of_atoms": 0.455, "formation_energy_eV_per_atom": -0.523, "structure_is_from": "the Materials Project"}], "energy_above_that_mixture_meV_per_atom": -19}, "structure": {"cell": {"a": 9.247, "b": 10.643, "c": 12.333, "beta": 102.84}, "sites": [["Sb", "2e", 0.0226, 0.25, 0.3793], ["Sb", "2e", 0.6601, 0.25, 0.825], ["Se", "2e", 0.0637, 0.25, 0.8823], ["Se", "2e", 0.6205, 0.25, 0.3187], ["Cl", "2e", 0.1562, 0.25, 0.2376], ["Cl", "2e", 0.1756, 0.25, 0.7465], ["Cl", "2e", 0.5061, 0.25, 0.6452], ["Cl", "2e", 0.503, 0.25, 0.1457], ["Cl", "2e", 0.832, 0.25, 0.0066], ["Cl", "2e", 0.8601, 0.25, 0.5109], ["Cl", "4f", 0.1455, 0.5922, 0.7252], ["Cl", "4f", 0.1674, 0.0906, 0.4809], ["Cl", "4f", 0.1777, 0.0949, 0.9785], ["Cl", "4f", 0.1816, 0.5916, 0.2314], ["Cl", "4f", 0.4775, 0.5896, 0.1121], ["Cl", "4f", 0.4923, 0.5946, 0.6224]], "relaxed_in": "r²SCAN+rVV10", "before_relaxation": {"source": "a calculated one from the Materials Project", "space_group": "P2_1/m", "cell": {"a": 9.492, "b": 10.946, "c": 12.726, "beta": 103.23}, "sites": [["Sb", "2e", 0.0228, 0.25, 0.3786], ["Sb", "2e", 0.6672, 0.25, 0.8306], ["Se", "2e", 0.0645, 0.25, 0.8822], ["Se", "2e", 0.6277, 0.25, 0.3198], ["Cl", "2e", 0.1525, 0.25, 0.2413], ["Cl", "2e", 0.1692, 0.25, 0.7491], ["Cl", "2e", 0.5111, 0.25, 0.6578], ["Cl", "2e", 0.5116, 0.25, 0.1522], ["Cl", "2e", 0.8403, 0.25, 0.0051], ["Cl", "2e", 0.866, 0.25, 0.5064], ["Cl", "4f", 0.1422, 0.5968, 0.7227], ["Cl", "4f", 0.1647, 0.0947, 0.4769], ["Cl", "4f", 0.1787, 0.0999, 0.9742], ["Cl", "4f", 0.1812, 0.5962, 0.2265], ["Cl", "4f", 0.4645, 0.5941, 0.1061], ["Cl", "4f", 0.4818, 0.5995, 0.6232]]}}, "notes_on_the_results": {"notes": ["Through its 6 Cl, each Sb shares a face with 1 Se. Through its 6 Cl, each Se shares a face with 1 Sb.", "The strongest bonds, judged by their lengths, form separate SbCl₆ and SeCl₃ groups, and the shortest contact between those is Se–Cl at 2.86 Å.", "Only estimates put some other structures of this formula higher, so one may still be lower. They rest on stored DFT results in the DFT code's r²SCAN+D4, shifted by a fit to the scale of the DFT code's r²SCAN+rVV10. Only the shift depends on structures that a learned potential relaxed. The nearest are in space groups R-3m and C2/m, and are estimated to lie about 10 and 15 meV per atom higher.", "The relaxed crystal is itself among the listed phases, one from the Materials Project, and the Materials Project or the COD lists a sample in its space group.", "No moments survive from a start with parallel spins.", "The band gap is direct, at the zone-boundary point k = (0.5, 0, −0.5). Here k is in the reciprocal axes of the conventional cell."]}, "run_times": {"relaxation_and_ground_state": ["The learned potential PET-MAD, first guess at the structure, which DFT may not use (44 atoms): 15 s on 4 vCPUs (Intel Xeon).", "r²SCAN+rVV10 single point, 2 runs (44 atoms): 9 s (6 k-points) and 30 s (12 k-points, spin-polarised) on 16 vCPUs (Intel Xeon).", "r²SCAN+rVV10 relaxation, 2 runs (44 atoms): 18 s (12 k-points, 8 steps) and 38 s (36 k-points, 2 steps) on 16 vCPUs.", "r²SCAN+rVV10 single point with band energies, 3 runs (44 atoms, 12 k-points): from 29 s (bands at 10 k-points) to 2.0 min (bands at 57 k-points) on 16 vCPUs (Intel Xeon), summing to 3.1 min.", "r²SCAN+rVV10+SOC single point with band energies (44 atoms, 6 k-points, bands at 11 k-points): 72 s on 16 vCPUs (Intel Xeon).", "Together these used 95 vCPU-minutes."]}}